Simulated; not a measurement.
{"formula": "Fe4Ni15Rh", "space_group": "P4/mmm", "property": "magnetocrystalline anisotropy and orbital moments", "method": {"name": "r²SCAN with spin–orbit coupling, in the projected form, by second variation, summed by tetrahedra", "program": "dft", "known_error": "On 20 ferromagnetic metals in our tests, given their measured structures and orders, it had the measured easy direction for 16 and the anisotropy constant within a factor of two for 10, but another order can reverse its sign. r²SCAN has no unique form for spins that can tilt. On 60 random magnets with small cells, in the DFT code but with smearing, older PAW data and coarser k-meshes, the spin–orbit part in its multicollinear form, which we trust less, differed from the projected form's by a median of 21%, and had the other sign for 6. In the projected form, second variation came within 10% of self-consistent runs for 56 of the 58 of those that had both."}, "notes": ["The anisotropy is for 0 K, and includes the dipolar energy. We haven't tested the orbital moments against measurements.", "An element's sites are numbered as they come in the structure.", "The remaining notes are on the crystal's structure and ground state.", "r²SCAN puts the magnetic metals Cr, Fe and Co too low in energy beside many of their compounds, so one that has been made can seem unstable, most of all where that element is among its competing phases.", "r²SCAN can give a metal moments that are too large, or that the real one lacks, and can choose the wrong order."], "caution": "The crystal's structure or ground state is in some doubt; see the notes after the results.", "structure": {"cell": {"a": 3.529, "c": 17.65}, "sites": [["Fe", "2g", 0, 0, 0.2027], ["Fe", "2g", 0, 0, 0.4009], ["Ni", "1c", 0.5, 0.5, 0], ["Ni", "2e", 0, 0.5, 0.5], ["Ni", "2h", 0.5, 0.5, 0.2026], ["Ni", "2h", 0.5, 0.5, 0.4009], ["Ni", "4i", 0, 0.5, 0.1039], ["Ni", "4i", 0, 0.5, 0.3018], ["Rh", "1a", 0, 0, 0]], "relaxed_in": "r²SCAN", "starting_structure": "a calculated one from the Alexandria database"}, "values": {"anisotropy_constant_MJ_per_m3": -1.17, "anisotropy_energy_meV_per_magnetic_atom": -0.084, "easy_plane_at_right_angles_to": "c", "direction_is_clear_of_the_k_point_error": true, "field_that_turns_it_out_of_the_plane_T": 2.2, "spin_magnetisation_T": 1.31, "orbital_moments_μB": {"spins along c": {"Fe1": 0.052, "Fe2": 0.053, "Ni1": 0.054, "Ni2": 0.045, "Ni3": 0.045, "Ni4": 0.044, "Ni5": 0.052, "Ni6": 0.044, "Rh": 0.081}, "spins along a": {"Fe1": 0.055, "Fe2": 0.053, "Ni1": 0.073, "Ni2": 0.044, "Ni3": 0.049, "Ni4": 0.043, "Ni5": 0.047, "Ni6": 0.044, "Rh": 0.094}}}, "ground_state": {"method": "r²SCAN", "program": "dft", "energy_above_hull_meV_per_atom": 12, "magnetic_order": "ferromagnetic"}, "notes_on_the_results": {"notes": ["Spin–orbit coupling is added to the collinear state by second variation. In r²SCAN the spin moments within atomic spheres are Fe1 3.17, Fe2 3.20, Ni1 0.93, Ni2 0.82, Ni3 0.84, Ni4 0.80, Ni5 0.86, Ni6 0.81, Rh 0.83 μB. The magnetic atoms are taken to be those of Fe1, Fe2, Ni1, Ni2, Ni3, Ni4, Ni5 and Ni6.", "The spins lie in the plane at right angles to c. Along c they cost 0.084 meV per magnetic atom more, so K = −1.17 MJ/m³, to within about 0.16 from the k-points and how they are summed.", "In meV per magnetic atom, the energy along a less that along c is made of −0.060 from spin–orbit coupling in second variation with smearing, −0.023 from removing the smearing and −0.002 from the dipolar fields between the atoms (without a sample's shape). Half the change in each element's spin–orbit energy is Fe −0.011, Ni +0.006, Rh −0.052. That splits what two elements cause together equally between them, and would add up to the first part if second order were exact.", "Orbital moments are means over a site's atoms, projected on orthogonalised (Löwdin) atomic orbitals, in second variation, and positive where parallel to the atom's spin.", "As a magnet it has no easy axis, and so no magnetic hardness.", "The dipolar part is summed over the spin density of the run without spin–orbit coupling. It leaves out each atom's field on itself, taking an atom to be all the points that lie nearest to it.", "In its projected form, r²SCAN sees the spin density only along the direction that is being tested, so a tilt of the spins away from that direction has no exchange field.", "The finest k-mesh has 9,801 points. The directions' energies are summed on it by tetrahedra, which have no smearing but converge more slowly with the k-mesh. The density, the spin and orbital moments and the elements' shares have a Gaussian smearing of 0.1 eV. The PAW data and the cutoff, of 561 eV, are the defaults of the DFT code.", "The remaining notes are on the crystal's structure and ground state.", "The ground state leaves out spin–orbit coupling, which is strong on Rh, and can change or remove the moments, and with them the order and any gap."]}, "run_times": {"this_property": ["r²SCAN single point (20 atoms, 363 k-points, spin-polarised): 56 s on 8 vCPUs (Intel Xeon).", "NumPy and SciPy, dipolar sum over the spin density: 8 s on 8 vCPUs (Intel Xeon).", "r²SCAN single point with force-theorem magnetic anisotropy, continued from the converged state, 2 runs (20 atoms, 363 k-points, spin-polarised): 11 min (2,904-point k-mesh for the non-self-consistent bands) and 22 min (9,801-point k-mesh for the non-self-consistent bands) on 8 vCPUs (Intel Xeon).", "Together these used 4.6 vCPU-hours."]}}